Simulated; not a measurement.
{"formula": "Sr2Cu3InGe4", "space_group": "P-4m2", "property": "Bader charges", "method": {"name": "r²SCAN, with Bader's analysis of the density", "program": "our DFT code", "known_error": "In our tests on over 100 crystals, our DFT code's and VASP's mean charges of an element differed by 0.01 e in the median, and by about 0.3 e at most, in perchlorates, where our DFT code's match a calculation with all the electrons."}, "notes": ["Sites are numbered by element in the order of the structure's list, and are given only where an element's atoms differ by 0.05 e or more.", "A Bader charge is not an oxidation state: in a salt it's usually smaller, and in an alloy it also counts how the atoms share the space.", "Our own script averages the atoms' charges, and gives any maximum of the density on a bond between two like atoms of a non-metal or metalloid to those atoms.", "Electrons between the atoms, as in an electride, count as an atom's unless the density has a maximum there."], "structure": {"cell": {"a": 4.271, "c": 10.828}, "sites": [["Sr", "2g", 0, 0.5, 0.2628], ["Cu", "1a", 0, 0, 0], ["Cu", "2g", 0, 0.5, 0.6227], ["In", "1b", 0.5, 0.5, 0], ["Ge", "1c", 0.5, 0.5, 0.5], ["Ge", "1d", 0, 0, 0.5], ["Ge", "2g", 0, 0.5, 0.8495]], "relaxed_in": "r²SCAN", "starting_structure": "a calculated one from the Alexandria database"}, "values": {"mean_charges_e": {"Sr": 1.38, "Cu": -0.23, "In": 0.27, "Ge": -0.58}, "charges_of_unlike_sites_e": {"Cu1": -0.13, "Cu2": -0.29, "Ge1": -0.35, "Ge2": -0.34, "Ge3": -0.82}, "mean_basin_volumes_Å3": {"Sr": 18.3, "Cu": 16.4, "In": 21.2, "Ge": 22.6}}, "ground_state": {"method": "r²SCAN", "program": "our DFT code", "energy_above_hull_meV_per_atom": 34, "magnetic_order": "none"}, "run_times": {"this_property": ["Our DFT code, r²SCAN single point with Bader charges (10 atoms, 432 k-points): 39 s on 4 vCPUs (AMD EPYC)."]}}